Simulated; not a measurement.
{"formula": "Sc3Cu2Ga7", "space_group": "R-3m", "property": "plasma frequency and Fermi velocity", "method": {"name": "r²SCAN", "program": "The DFT code and BoltzTraP2 26.3.1", "known_error": "In our tests on 28 metals, its plasma frequencies missed the measured ones by 13% in the median and were mostly too high, most of all in the magnets Fe and FeSn, at 1.7 and 2.6 times the measured."}, "notes": ["BoltzTraP2 interpolated the bands from 290 irreducible k-points. The sums over the Fermi surface are at 300 K, without spin–orbit coupling. The plasma frequency is Drude's, unscreened. All electrons are taken to have one mean free path λ, which isn't calculated. Correlations that make electrons heavier are left out."], "structure": {"cell": {"a": 5.254, "c": 24.443}, "sites": [["Sc", "3a", 0, 0, 0], ["Sc", "6c", 0, 0, 0.1427], ["Cu", "6c", 0, 0, 0.3362], ["Ga", "3b", 0, 0, 0.5], ["Ga", "18h", 0.162, 0.838, 0.2521]], "relaxed_in": "r²SCAN", "starting_structure": "a calculated one from the Alexandria database"}, "values": {"plasma_frequency_eV": 3.96, "rms_fermi_velocity_1e5_m_per_s": 5.84, "resistivity_times_mean_free_path_1e-16_ohm_m2": 19.0, "lowest_plasma_frequency_eV": 3.71, "highest_plasma_frequency_eV": 4.08, "resistivity_times_mean_free_path_along_best_axis_1e-16_ohm_m2": 17.9, "resistivity_times_mean_free_path_along_worst_axis_1e-16_ohm_m2": 21.8}, "ground_state": {"method": "r²SCAN", "program": "dft", "energy_above_hull_meV_per_atom": 69, "magnetic_order": "none"}, "notes_on_the_results": {"notes": ["The plasma frequency is 4.08 eV in the ab plane and 3.71 along c, with a root mean square of 3.96. On their own k-mesh, these sums have 0.29 states per eV and atom at the Fermi level.", "The resistivity times λ is 17.9 × 10⁻¹⁶ Ω m² in the ab plane and 21.8 along c, with a harmonic mean of 19.0."]}, "run_times": {"this_property": ["r²SCAN single point with band energies (12 atoms, 256 k-points, bands at 48 k-points): 49 s on 4 vCPUs (Intel Xeon).", "r²SCAN single point with band energies, 4 runs (12 atoms, 256 k-points): from 9 s (bands at 132 k-points) to 30 s (bands at 320 k-points) on 16 vCPUs (Intel Xeon), summing to 73 s.", "BoltzTraP2, band interpolation and Boltzmann transport, 3 runs (12 atoms, 5 bands): from 5 s (48 irreducible k-points) to 6 s (290 irreducible k-points) on 4 vCPUs (AMD EPYC), summing to 17 s.", "Together these used 24 vCPU-minutes."]}}